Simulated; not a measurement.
{"formula": "MnAgZn", "space_group": "P4/nmm", "property": "electric field gradients and quadrupole couplings", "method": {"name": "r²SCAN", "program": "dft", "known_error": "In our tests on 74 crystals, none a known magnet or with a U, 83 quadrupole couplings lay typically 10% from the measured ones, but small ones can be far off, and in four salts with nearly degenerate d orbitals Fe's Mössbauer splittings were mostly 1.6 to 3 times too large."}, "notes": ["The gradients are for atoms at rest. Vzz is the tensor's principal value of largest size. A coupling is the size of eQVzz/h, for the isotope's tabulated quadrupole moment Q (Stone, IAEA, INDC(NDS)-0833, 2021).", "The gradients are those of the magnetic state, whose order, uneven filling of the orbitals or slight distortion can give a site a gradient or an asymmetry that the structure's symmetry forbids. Where it makes a site's atoms differ, the largest is given. An NQR line leaves out the hyperfine field of that order, which would split it.", "The remaining notes are on the crystal's structure and ground state.", "r²SCAN can give a metal moments that are too large, or that the real one lacks, and can choose the wrong order.", "r²SCAN's large moments on Mn made several metals' volumes over 5% too large in our tests."], "caution": "Some of these results are doubtful; see the notes after them.", "structure": {"origin_choice": 2, "cell": {"a": 2.912, "c": 10.803}, "sites": [["Mn", "2c", 0.25, 0.25, 0.0791], ["Ag", "2c", 0.25, 0.25, 0.4044], ["Zn", "2c", 0.25, 0.25, 0.7631]], "relaxed_in": "r²SCAN", "starting_structure": "a calculated one from the Alexandria database"}, "values": {"sites": {"Mn": {"Vzz_1e21_V_per_m2": -0.56, "asymmetry": 0.0, "Vzz_axis": "along c", "isotope": "55Mn", "quadrupole_coupling_size_MHz": 4.45, "highest_NQR_line_MHz": 1.33}, "Ag": {"Vzz_1e21_V_per_m2": 0.41, "asymmetry": 0.0}, "Zn": {"Vzz_1e21_V_per_m2": -0.24, "asymmetry": 0.0, "isotope": "67Zn", "quadrupole_coupling_size_MHz": 0.722, "highest_NQR_line_MHz": 0.217}}}, "ground_state": {"method": "r²SCAN", "program": "dft", "energy_above_hull_meV_per_atom": 34, "magnetic_order": "antiferromagnetic"}, "notes_on_the_results": {"notes": ["At Mn, a coarser mesh of k-points changes the gradient by 11%.", "By Löwdin's projections, Mn's d orbitals hold 5.68 electrons, and dxy + dx²−y² − (dxz + dyz)/2 − dz² is −0.06, with z along the axis of Vzz. These counts move charge from anions to cations, so they compare only between sites with like neighbours, and to about 0.03 electron. A positive imbalance makes Vzz more positive, but uneven p orbitals, which aren't counted, often outweigh it.", "At Ag and Zn, a coarser mesh of k-points may change the gradient by up to a quarter, or by 0.04 × 10²¹ V/m² where it is small."]}, "run_times": {"this_property": ["r²SCAN single point with electric field gradients, 2 runs (6 atoms, spin-polarised): 43 s (1,936 k-points) and 66 s (4,410 k-points) on 16 vCPUs (AMD EPYC).", "r²SCAN single point (6 atoms, 972 k-points, spin-polarised): 1.9 min on 4 vCPUs (Intel Xeon).", "Together these used 37 vCPU-minutes."]}}